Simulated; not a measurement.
{"formula": "I", "space_group": "Cmce", "property": "relaxed structure and ground state", "method": {"name": "PBE0", "program": "dft", "in_general": "The crystal is relaxed with density functional theory in a plane-wave PAW code, using PBE0, a hybrid functional with a quarter of exact exchange, with spin. DFT starts from a learned potential's guess (PET-MAD or PET-OMat) where that lies near the starting structure, and from the starting structure too where the guess goes far. A few collinear magnetic orders are tried wherever a moment survives, and the relaxation keeps the starting symmetry unless such an order lowers it. All this is at 0 K, for perfectly ordered crystals, without zero-point energy, spin–orbit coupling, a Hubbard U or long-range dispersion forces. Here r²SCAN relaxes each crystal first and searches its magnetic orders. PBE0 then relaxes it again on a coarser k-mesh, and its energy is corrected to the usual mesh by the change that r²SCAN shows between the two. In HSE06, where we tested it, that leaves an error of about 2 meV per atom in an insulator, and up to 20 in a metal. Where both functionals give a crystal no moments and a gap of over 0.15 eV, and r²SCAN shows that the coarser mesh displaces its structure, that is corrected in the same way.", "caveats": ["Spin–orbit coupling, which is left out, may narrow this gap. In our tests on 207 iodides, pooled over methods from PBE and r²SCAN to hybrids and G₀W₀, it took 0.2 eV off the gap in the median, and up to 0.5."]}, "structure": {"cell": {"a": 8.356, "b": 4.718, "c": 9.942}, "sites": [["I", "8f", 0, 0.1459, 0.1179]], "relaxed_in": "PBE0", "starting_structure": "a measured one from the Crystallography Open Database", "before_relaxation": {"space_group": "Cmce", "cell": {"a": 7.255, "b": 4.795, "c": 9.78}, "sites": [["I", "8f", 0, 0.15, 0.117]]}}, "values": {"volume_Å3_per_atom": 48.99, "density_g_per_cm3": 4.3, "formation_energy_eV_per_atom": -0.001, "band_gap_eV": 2.76, "least_direct_gap_eV": 2.81, "magnetic_order": "none"}, "measured": ["Measured at an unlisted temperature: a = 7.255 Å, b = 4.795 Å and c = 9.780 Å (Harris et al., Journal of the American Chemical Society, 1928; COD 1010091). Cells that old were often given in kX units, and so may be 0.2% too short. The relaxed volume is 15.2% larger. In the measured cell, the relaxed fractional coordinates put every atom within 0.03 Å of its measured place."], "notes_on_the_results": {"notes": ["Relaxed I: space group Cmce, 4 atoms in the primitive cell, 48.99 Å³ per atom, 4.30 g/cm³", "Neighbours: I has 1 I at 2.72 Å.", "The strongest bonds, judged by their lengths, form separate I₂ groups, and the shortest contact between those is I–I at 3.53 Å.", "Formation energy: −0.001 eV per atom, from solid I₂ (space group Cmce).", "Magnetism: no moments.", "r²SCAN had relaxed the crystal to 44.22 Å³ per atom.", "Band gap (PBE0): 2.76 eV, indirect, from the zone-boundary point k = (0.5, 0.5, 0.5) to the zone-boundary point k = (1, 0, 0). The least direct gap is 2.81 eV, at Γ. Spin–orbit coupling, which is left out, may narrow this gap. In our tests on 207 iodides, pooled over methods from PBE and r²SCAN to hybrids and G₀W₀, it took 0.2 eV off the gap in the median, and up to 0.5. On this structure r²SCAN's gap is 1.41 eV, from Γ to the zone-boundary point k = (1, 0, 0), and its least direct gap is 1.43 eV. Here k is in the reciprocal axes of the conventional cell."]}, "run_times": {"this_calculation": ["r²SCAN single point, 5 runs (4 atoms): from 5 s (32 k-points) to 14 s (256 k-points) on 4 vCPUs, summing to 45 s.", "r²SCAN relaxation, 4 runs (4 atoms): from 24 s (75 k-points, 10 steps) to 1.8 min (216 k-points, 8 steps) on 4 vCPUs, summing to 4.4 min.", "PBE0 relaxation, 2 runs (4 atoms, 32 k-points): 50 s (2 steps) and 4.2 min (11 steps) on 16 vCPUs (AMD EPYC).", "PBE0 single point (4 atoms, 32 k-points): 12 s on 16 vCPUs (AMD EPYC).", "r²SCAN single point with band energies, 2 runs (4 atoms, 75 k-points): 7 s (bands at 76 k-points) and 10 s (bands at 46 k-points) on 4 vCPUs.", "PBE0 single point with band energies (4 atoms, 108 k-points, bands at 3 k-points): 61 s on 16 vCPUs (AMD EPYC).", "Together these used 2.0 vCPU-hours."]}}